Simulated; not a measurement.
{"formula": "Mg2Zr3PdPt2Al", "space_group": "Amm2", "property": "Bader charges", "method": {"name": "r²SCAN, with Bader's analysis of the density", "program": "our DFT code", "known_error": "In our tests on over 100 crystals, our DFT code's and VASP's mean charges of an element differed by 0.01 e in the median, and by about 0.3 e at most, in perchlorates, where our DFT code's match a calculation with all the electrons."}, "notes": ["A Bader charge is not an oxidation state: in a salt it's usually smaller, and in an alloy it also counts how the atoms share the space.", "Our own script averages the atoms' charges, and gives any maximum of the density on a bond between two like atoms of a non-metal or metalloid to those atoms.", "Electrons between the atoms, as in an electride, count as an atom's unless the density has a maximum there.", "The values leave out spin–orbit coupling."], "values": {"mean_charges_e": {"Mg": 1.51, "Zr": 1.57, "Pd": -3.11, "Pt": -2.98, "Al": 1.32}, "mean_basin_volumes_Å3": {"Mg": 6.0, "Zr": 15.4, "Pd": 33.8, "Pt": 32.4, "Al": 9.9}}, "structure": {"cell": {"a": 3.624, "b": 12.619, "c": 7.294}, "sites": [["Mg", "4d", 0, 0.1246, 0], ["Zr", "2b", 0.5, 0, 0.2949], ["Zr", "4e", 0.5, 0.2047, 0.6665], ["Pd", "2b", 0.5, 0, 0.8519], ["Pt", "4d", 0, 0.1649, 0.3764], ["Al", "2a", 0, 0, 0.6161]], "relaxed_in": "r²SCAN", "starting_structure": "a calculated one from the Open Quantum Materials Database"}, "ground_state": {"method": "r²SCAN", "program": "our DFT code", "energy_above_hull_meV_per_atom": 19, "magnetic_order": "none"}, "run_times": {"this_property": ["Our DFT code, r²SCAN single point with Bader charges (9 atoms, 540 k-points): 43 s on 4 vCPUs (AMD EPYC)."]}}